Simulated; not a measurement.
{"formula": "NbNiRuGa", "space_group": "I-4m2", "property": "Bader charges", "method": {"name": "r²SCAN, with Bader's analysis of the density", "program": "our DFT code", "known_error": "In our tests on over 100 crystals, our DFT code's and VASP's mean charges of an element differed by 0.01 e in the median, and by about 0.3 e at most, in perchlorates, where our DFT code's match a calculation with all the electrons."}, "notes": ["A Bader charge is not an oxidation state: in a salt it's usually smaller, and in an alloy it also counts how the atoms share the space.", "Our own script averages the atoms' charges, and gives any maximum of the density on a bond between two like atoms of a non-metal or metalloid to those atoms.", "Electrons between the atoms, as in an electride, count as an atom's unless the density has a maximum there."], "structure": {"cell": {"a": 3.938, "c": 7.185}, "sites": [["Nb", "2a", 0, 0, 0], ["Ni", "2c", 0, 0.5, 0.25], ["Ru", "2d", 0, 0.5, 0.75], ["Ga", "2b", 0, 0, 0.5]], "relaxed_in": "r²SCAN", "starting_structure": "a calculated one from the Alexandria database"}, "values": {"mean_charges_e": {"Nb": 1.2, "Ni": -0.39, "Ru": -0.9, "Ga": 0.08}, "mean_basin_volumes_Å3": {"Nb": 12.9, "Ni": 12.6, "Ru": 17.4, "Ga": 12.8}}, "ground_state": {"method": "r²SCAN", "program": "our DFT code", "energy_above_hull_meV_per_atom": 97, "magnetic_order": "none"}, "run_times": {"this_property": ["Our DFT code, r²SCAN single point with Bader charges (4 atoms, 3,888 k-points): 35 s on 4 vCPUs (AMD EPYC)."]}}